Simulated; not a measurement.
{"formula": "La2Mo2C3", "space_group": "C2/m", "property": "electric field gradients and quadrupole couplings", "method": {"name": "r²SCAN", "program": "dft", "known_error": "In our tests on 74 crystals, 83 quadrupole couplings of various elements lay typically 10% from the measured ones, and within 25% four times in five, though small ones can be far off."}, "notes": ["The gradients are for atoms at rest. Vzz is the tensor's principal value of largest size. A coupling is the size of eQVzz/h, for the isotope's tabulated quadrupole moment Q (Stone, IAEA, INDC(NDS)-0833, 2021). A site's number counts its element's sites in the structure's order."], "caution": "Some of these results are doubtful; see the notes after them.", "structure": {"cell": {"a": 12.46, "b": 3.478, "c": 6.006, "beta": 117.24}, "sites": [["La", "4i", 0.397, 0, 0.1951], ["Mo", "4i", 0.1625, 0, 0.3183], ["C", "2a", 0, 0, 0], ["C", "4i", 0.2527, 0, 0.7196]], "relaxed_in": "r²SCAN", "starting_structure": "a calculated one, made by putting other elements into a structure from the Materials Project or the Crystallography Open Database and relaxing it with the learned potential PET-OMat"}, "values": {"sites": {"La": {"Vzz_1e21_V_per_m2": -17.2, "asymmetry": 0.68, "Vzz_axis": "at 80° to its shortest bond (to C)", "isotope": "139La", "quadrupole_coupling_size_MHz": 85.8, "highest_NQR_line_MHz": 17.5}, "Mo": {"Vzz_1e21_V_per_m2": -19.2, "asymmetry": 0.34, "isotope": "95Mo", "quadrupole_coupling_size_MHz": 10.2, "highest_NQR_line_MHz": 3.0}, "C1": {"Vzz_1e21_V_per_m2": -2.88, "asymmetry": 0.05}, "C2": {"Vzz_1e21_V_per_m2": 0.43, "asymmetry": 0.77}}}, "ground_state": {"method": "r²SCAN", "program": "dft", "energy_above_hull_meV_per_atom": 22, "magnetic_order": "none"}, "notes_on_the_results": {"notes": ["At Mo, C1 and C2, a coarser mesh of k-points may change the gradient by up to a quarter, or by 0.04 × 10²¹ V/m² where it is small.", "The remaining notes are on the crystal's structure and ground state.", "The crystal lies 22 meV per atom above another structure of this formula, one built by analogy with a form of Pr₂Mo₂C₃, in space group P2_1/c."]}, "run_times": {"this_property": ["r²SCAN single point with electric field gradients, 2 runs (7 atoms): 15 s (1,620 k-points) and 26 s (3,645 k-points) on 16 vCPUs (AMD EPYC)."]}}